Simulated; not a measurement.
{"formula": "AcPtAl4Si2", "space_group": "P4/mmm", "property": "relaxed structure and formation energy", "method": {"name": "r²SCAN", "program": "dft", "known_error": "On alloys and other crystals with few anions or none in our tests, it missed measured formation enthalpies by 0.05 eV per atom and volumes by 1.5% on average."}, "notes": ["A learned potential took the relaxation's first steps, and DFT finished it. No distortion of lower symmetry was looked for, except any that an order of spins or orbitals brings, so the crystal may be unstable against one.", "The values with spin–orbit coupling rest on a further run, with no atom moved. All the others leave it out.", "The hull is built from a list of measured and predicted phases of these elements, in the same method. Most of those were relaxed by a learned potential and then loosely by DFT, which in a few left the potential's cell as it was.", "In our tests the cohesive energies of 22 transition metals missed by 0.4 eV per atom on average, and a compound carries its elements' errors in proportion.", "The states at the Fermi level are averaged over about 0.1 eV.", "The formation energy is relative to fcc Ac, fcc Pt, fcc Al and diamond Si.", "Our list of phases has no other structure of this formula, so none was compared.", "Actinium has no stable isotope, so this crystal is radioactive."], "values": {"formation_energy_eV_per_atom": -0.677, "energy_above_hull_meV_per_atom": 0, "cohesive_energy_eV_per_atom": 4.79, "band_gap_eV": 0.0, "states_at_fermi_level_per_eV_per_atom": 0.26, "unenhanced_sommerfeld_coefficient_mJ_per_K2_per_mol_of_atoms": 0.61, "density_g_per_cm3": 6.42, "volume_Å3_per_atom": 18.94, "magnetic_order": "none", "formation_energy_with_spin_orbit_eV_per_atom": -0.673, "band_gap_with_spin_orbit_eV": 0.0, "states_at_fermi_level_with_spin_orbit_per_eV_per_atom": 0.26, "dimensions_of_bonding": 3, "is_polar": false, "nearest_neighbours_Å": {"Si–Si": 2.36, "Pt–Al": 2.56, "Ac–Si": 3.31}, "neighbours": {"Ac": "8 Si at 3.31 Å and 8 Al at 3.41 Å", "Pt": "8 Al at 2.56 Å [cube]", "Al": "2 Pt at 2.56 Å, 2 Si at 2.62 Å, 5 Al (1 at 2.68 and 4 at 3.09 Å) and 2 Ac at 3.41 Å", "Si": "1 Si at 2.36 Å, 4 Al at 2.62 Å and 4 Ac at 3.31 Å"}, "shortest_distances_of_other_pairs_Å": {"Ac–Pt": 3.96}, "lowest_mixture_of_other_formulas": [{"formula": "Ac2PtAl6Si4", "space_group": "R-3m", "share_of_atoms": 0.812, "formation_energy_eV_per_atom": -0.566, "structure_is_by_analogy": true}, {"formula": "PtAl2", "space_group": "Fm-3m", "share_of_atoms": 0.188, "formation_energy_eV_per_atom": -0.966, "structure_is_from": "the Materials Project"}], "energy_above_that_mixture_meV_per_atom": -36}, "structure": {"cell": {"a": 4.377, "c": 7.912}, "sites": [["Ac", "1a", 0, 0, 0], ["Pt", "1b", 0, 0, 0.5], ["Al", "4i", 0, 0.5, 0.3309], ["Si", "2h", 0.5, 0.5, 0.1492]], "relaxed_in": "r²SCAN", "before_relaxation": {"source": "a guess, made by putting other elements into another crystal's structure, and relaxing or resizing it with learned potentials", "space_group": "P4/mmm", "cell": {"a": 4.34, "c": 8.03}, "sites": [["Ac", "1a", 0, 0, 0], ["Pt", "1b", 0, 0, 0.5], ["Al", "4i", 0, 0.5, 0.3313], ["Si", "2h", 0.5, 0.5, 0.1483]]}}, "notes_on_the_results": {"notes": ["The relaxed crystal is itself among the listed phases, one built by analogy with a form of CeRhAl₄Si₂.", "No moments survive from a start with parallel spins."]}, "run_times": {"relaxation_and_ground_state": ["The learned potential PET-MAD, first guess at the structure, which DFT may not use (8 atoms): 13 s on 4 vCPUs (Intel Xeon).", "r²SCAN single point, 4 runs (8 atoms): from 8 s (192 k-points, light settings) to 27 s (576 k-points) on 4 vCPUs (Intel Xeon), summing to 79 s.", "r²SCAN relaxation (8 atoms, 294 k-points, 5 steps): 89 s on 4 vCPUs (Intel Xeon).", "r²SCAN single point with band energies (8 atoms, 294 k-points, bands at 160 k-points): 24 s on 4 vCPUs (Intel Xeon).", "r²SCAN single point with density of states (8 atoms, 128 k-points, 1,024-point k-mesh for the density of states): 16 s on 4 vCPUs (Intel Xeon).", "r²SCAN+SOC single point with density of states (8 atoms, 128 k-points, 1,024-point k-mesh for the density of states): 32 s on 16 vCPUs (Intel Xeon).", "Together these used 23 vCPU-minutes."]}}